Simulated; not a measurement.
{"formula": "RhAs2", "space_group": "P2_1/c", "property": "point defect", "of": {"defect": "Te on As's site", "site": ["As", "4e", 0.3434, 0.6274, 0.1311]}, "method": {"name": "HSE06 supercell at one k-point, with the atoms held where r²SCAN left them after a search in PBEsol, and corrected for its size", "program": "VASP 6.6.1, with our DFT code for the band gap and the permittivities, and pydefect 0.10.1 for the correction", "known_error": "Twenty donors' levels were 0.13 eV from measured ones on average, but the eight deeper than 0.1 eV were 0.3 off and the worst 1.2."}, "notes": ["Only the nearest neighbours are listed, so longer bonds may be left out.", "A shallow level's depth isn't the hybrid's own, since the model takes its mass and permittivity from the study in r²SCAN."], "caution": "Some of these results are doubtful; see the notes after them.", "values": {"host_band_gap_eV": 0.72, "stable_charges": [1, 0], "further_charges_may_be_stable": true, "transition_levels": [{"charges": "+1/0", "above_valence_band_eV": 0.71, "below_conduction_band_eV": 0.01, "kind": "shallow donor"}]}, "structure": {"cell": {"a": 6.092, "b": 6.106, "c": 6.178, "beta": 114.17}, "sites": [["Rh", "4e", 0.2278, 0.0009, 0.2114], ["As", "4e", 0.1614, 0.1291, 0.8182], ["As", "4e", 0.3434, 0.6274, 0.1311]], "relaxed_in": "r²SCAN", "starting_structure": "a calculated one from the Materials Project"}, "ground_state": {"method": "r²SCAN", "program": "our DFT code", "energy_above_hull_meV_per_atom": 0, "magnetic_order": "none"}, "notes_on_the_results": {"notes": ["Charges from +1 to −1 were calculated, in a supercell of 72 atoms whose images lie 11.3 Å apart. There, at one mean-value k-point, away from Γ, VASP relaxed nine defect structures with PBEsol, and then, with r²SCAN, the best at each charge that the defect held. A relaxation stops, often at its first step in the second functional, once it is predicted to gain under 4 meV more in the first or 8 meV in the second, and that gain is counted. One that runs out of steps may have up to 50 meV left. The size correction (after Kumagai and Oba) uses a static permittivity of 28 to 30 by axis, from our DFT code's perturbation theory with r²SCAN. That functional gives this crystal a direct gap of only 0.54 eV, so the permittivity is a rough one, from a coarse k-mesh that avoids the points of high symmetry. Of two sites it is on the one that is lowest at a charge of +1, by 0.30 eV in PBEsol. Its other charges were started only there, and on another site its levels may differ.", "VASP then ran HSE06 on two of the defect's structures and on the perfect cell, with the atoms held. Those are the states that were stable in r²SCAN or might become so, and the hybrid hasn't tested any other charge. The valence-band top is the perfect cell's highest level, moved by r²SCAN's step from its k-point to the true top, and the gap of 0.7 eV is HSE06's by our DFT code.", "As the Fermi level rises through the gap, the defect's charge goes from +1 to 0. (+1/0) is shallow: no deeper state of its electron was found, and a hydrogen-like model with a calculated band mass of 0.85 free-electron masses binds it by roughly 0.014 eV. No negative state was found to be stable in the gap.", "Counting from the valence-band top, the study from r²SCAN's energies, in the same gap, has (+1/0) shallow, about 0.014 eV from the conduction-band bottom by a hydrogen-like model.", "At a charge of +1, it has 3 Rh at 2.57 Å and 1 As at 2.61 Å, where As had 1 As at 2.46 Å and 3 Rh at 2.51 Å.", "In HSE06 some of the charge is in a band at a charge of 0, so that state is left out.", "This method can miss carriers that trap themselves on low-spin Co in its oxides, so it may miss one on Rh here, and a shallow level may in truth be deep. At a charge of −1 the extra electrons spread widely from each of the search's usual starting structures that settled in PBEsol, whose conduction band lies too low. So four distorted starting structures were relaxed again at a k-point where that band lies 0.11 eV higher. None gave a settled structure with those electrons localised in the gap. A DX centre isn't ruled out.", "These further numbers aren't settled. A state at a charge of 0 isn't counted, since some of the charge is in a band. If it is counted, then by HSE06's own states, at +1 and 0, (+1/0) lies 0.06 eV below the conduction-band bottom. The energy of so spread an electron depends on the cell. At its one k-point, the perfect crystal's lowest empty level lies 0.15 eV above the conduction-band bottom, and the electron gains up to 0.10 eV by exchange with itself.", "The remaining notes are on the crystal's structure and ground state.", "An estimate puts this formula's other structure higher. It rests on a stored DFT result in ABINIT's r²SCAN, shifted by a fit to the scale of our DFT code's r²SCAN. Only the shift depends on a structure that a learned potential relaxed.", "In r²SCAN, a gap as narrow as this crystal's is often half the real one, or less."]}, "run_times": {"this_property": ["Our DFT code, r²SCAN single point (12 atoms, 48 k-points): 6 s on 4 vCPUs (AMD EPYC).", "Our DFT code, HSE06 single point with band energies (12 atoms, 72 k-points, bands at 7 k-points): 2.9 min on 16 vCPUs (AMD EPYC).", "Our DFT code, r²SCAN single point with band energies (12 atoms, 96 k-points, bands at 4 k-points): 9 s on 4 vCPUs (AMD EPYC).", "Our DFT code, r²SCAN DFPT permittivity and Born charges with their ground state (12 atoms, 40 k-points): 3.3 min on 16 vCPUs (AMD EPYC).", "Our DFT code, r²SCAN DFPT Γ-point phonons with their ground state (12 atoms, 40 k-points): 11 min on 16 vCPUs (AMD EPYC).", "pydefect, finite-size charge corrections, 9 runs: 2 to 3 s each on 4 vCPUs (AMD EPYC), summing to 25 s.", "Its runs, timed or not, include those on the perfect crystal, and the semilocal search for the defect's structures."]}}